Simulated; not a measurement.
{"formula": "ScNiBi", "space_group": "F-43m", "property": "a calculation that gave no result", "of": {"calculation": "the study of a defect in DD-RSH-CAM", "settings": {"put": "vacancy", "on": "Bi"}}, "method": {"name": "the study of a defect in DD-RSH-CAM, for the crystal as relaxed in r²SCAN", "program": "dft"}, "notes": ["The remaining notes are on the crystal's structure and ground state.", "Without spin–orbit coupling, the gap in r²SCAN of a compound of Pb, Bi or Po can be far wider than the real one, as it is in PbTe and Bi₂Te₃."], "structure": {"cell": {"a": 6.21}, "sites": [["Sc", "4a", 0, 0, 0], ["Ni", "4c", 0.25, 0.25, 0.25], ["Bi", "4b", 0.5, 0.5, 0.5]], "relaxed_in": "r²SCAN", "starting_structure": "a calculated one from the Materials Project"}, "ground_state": {"method": "r²SCAN", "program": "dft", "energy_above_hull_meV_per_atom": 0, "magnetic_order": "none"}, "notes_on_the_results": {"notes": ["The electrons settled in a state without a gap in DD-RSH-CAM, although r²SCAN has one, so the result can't be trusted."]}, "run_times": {"this_calculation": ["r²SCAN DFPT permittivity and Born charges with their ground state (3 atoms, 7×7×7 k-mesh, further k-points of its own for the field's response): 26 s on 4 vCPUs (AMD EPYC).", "RPA@r²SCAN dielectric matrix at one q-point with its ground state (3 atoms, 2×2×2 k-mesh, 537 empty bands, 150 eV screening cutoff): 6 s on 4 vCPUs (AMD EPYC).", "DD-RSH-CAM single point (3 atoms, 6×6×6 k-mesh): 15 s on 16 vCPUs (AMD EPYC).", "DD-RSH-CAM's screened stand-in single point with band energies (3 atoms, 6×6×6 k-mesh, bands at 1 k-point): 20 s on 16 vCPUs (AMD EPYC).", "Together these used 11 vCPU-minutes."]}}